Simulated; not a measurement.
{"formula": "TiAuIn", "space_group": "P6_3/mmc", "property": "magnetic moments under pressure", "method": {"name": "r²SCAN, from cells of slightly less and more volume with the shape and atoms relaxed, at 0 K", "program": "dft", "known_error": "In our tests of r²SCAN on three strongly magnetic metals, the net moment's fall with pressure was within 12% of the measured one in two of them, but three times too small in YFe₂, and in 29 crystals whose d ln m/d ln V was 1 or more, another meta-GGA found no magnetic order in half, and typically differed by a factor of two in the rest."}, "notes": ["The values leave out spin–orbit coupling.", "The remaining notes are on the crystal's structure and ground state.", "r²SCAN can give a metal moments that are too large, or that the real one lacks, and can choose the wrong order."], "caution": "Some of these results are doubtful; see the notes after them.", "values": {"log_moment_slope_with_log_volume": 0.95, "hydrostatic_bulk_modulus_GPa": 112}, "structure": {"cell": {"a": 4.663, "c": 5.998}, "sites": [["Ti", "2a", 0, 0, 0], ["Au", "2c", "1/3", "2/3", 0.25], ["In", "2d", "1/3", "2/3", 0.75]], "relaxed_in": "r²SCAN", "starting_structure": "a calculated one from the Alexandria database"}, "ground_state": {"method": "r²SCAN", "program": "dft", "energy_above_hull_meV_per_atom": 46, "magnetic_order": "antiferromagnetic"}, "notes_on_the_results": {"notes": ["With 2% less and more volume (steps of 0.02 in ln V), and the shape and atoms relaxed, in the same magnetic order, the pressure changes by +2.35 and −2.12 GPa, which is a bulk modulus of 112 GPa. Each 1% of volume changes a by 0.28% and c by 0.44%.", "The integral of the spin density's size, which is 0.53 μB per atom, changes by −1.93% when squeezed and by +1.88% when stretched, so d ln m/d ln V is 0.95.", "Its elastic constants didn't settle whether the structure is mechanically stable, and these results are for it with its symmetry kept.", "The remaining notes are on the crystal's structure and ground state.", "Another structure of this formula, one built by analogy with a form of ZrAuIn, in space group F-43m, lies 42 meV per atom below the crystal.", "In its magnetic order, a distortion strains the crystal by up to 1.3% and shifts atoms by up to 0.05 Å, which is averaged out in the structure that is given."]}, "run_times": {"this_property": ["r²SCAN relaxation in a fixed cell, 6 runs (12 atoms, 400 k-points, spin-polarised): from 22 s (1 step) to 43 s (3 steps) on 16 vCPUs (Intel Xeon), summing to 3.5 min."]}}